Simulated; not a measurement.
{"formula": "RbGdFeO3", "space_group": "P2_1/m", "property": "magnetic ground state among collinear orders", "method": {"name": "r²SCAN+U (U = 2.5 eV on Fe)", "program": "dft", "known_error": "On oxides and halides with a U in our tests, it told rightly whether a magnet has a net moment or is an antiferromagnet in 158 of 184, missed measured ordered moments by 0.3 μB on average, and gave an order to 10 of 11 that really have none. Its competing phases and elements may have used any of our builds. Put on one zero, their energies agreed within 0.13 meV per atom in nine of ten, but about one magnetic run in fifty ended in another state."}, "notes": ["The moments are spins alone, and a site's is that within a sphere whose radius is about 0.4 of its atom's shortest bond.", "A label such as O2 counts that element's sites, in the structure's order.", "In our tests on oxides, the gap in r²SCAN with a U missed measured ones by 0.5 eV on average, and was about as often too wide as too narrow.", "With a U, an order of the d orbitals can distort a crystal far more than it really does."], "caution": "Some of these results are doubtful; see the notes after them.", "structure": {"cell": {"a": 3.578, "b": 9.343, "c": 6.636, "beta": 105.52}, "sites": [["Rb", "2e", 0.2565, 0.25, 0.5174], ["Gd", "2a", 0, 0, 0], ["Fe", "2e", 0.5301, 0.25, 0.0536], ["O", "2e", 0.9434, 0.25, 0.8978], ["O", "4f", 0.3981, 0.569, 0.7919]], "relaxed_in": "r²SCAN+U (U = 2.5 eV on Fe)", "starting_structure": "a calculated one from the Open Quantum Materials Database"}, "values": {"magnetic_order": "antiferromagnetic", "kind_of_order_is_decided_in_this_method": false, "net_moment_μB_per_formula_unit": 0.0, "site_moments_μB": {"Gd": [6.84, -6.84], "Fe": [3.21, -3.21], "O2": [0.06, -0.06]}, "list_of_orders": [{"order": "the ground state's order (spins opposed in all of the Fe–Fe pairs at 3.59 Å, all at 4.73 Å, half at 6.64 Å, half of the Fe–Gd pairs at 2.97 Å and all at 6.49 Å)", "energy_meV_per_magnetic_atom": -33}, {"order": "spins opposed in all of the Fe–Fe pairs at 3.59 Å, all at 4.73 Å, half at 6.64 Å, half of the Fe–Gd pairs at 2.97 Å and none at 6.49 Å", "energy_meV_per_magnetic_atom": -33}, {"order": "Fe opposed to Gd (spins opposed in none of the Fe–Fe pairs at 3.59 Å, none at 4.73 Å, none at 6.64 Å, all of the Fe–Gd pairs at 2.97 Å and all at 6.49 Å)", "energy_meV_per_magnetic_atom": -30}, {"order": "parallel spins", "energy_meV_per_magnetic_atom": 0}]}, "ground_state": {"method": "r²SCAN+U", "program": "dft", "energy_above_hull_meV_per_atom": 186}, "notes_on_the_results": {"notes": ["A second start reached a lower form with another magnetic state, so the kind of order isn't decided.", "By their coarse meshes of k-points, the list's energies can be several meV off.", "The crystal's structure is within 0.1 Å of space group Cmcm.", "The crystal's relaxation began in space group Cmcm with 12 atoms in the primitive cell, and didn't keep that symmetry.", "Started from a learned potential's guess instead, DFT relaxes the crystal into another form, with space group Cmcm and 18.02 Å³ per atom, which is 50 meV per atom lower, and which the energy above the hull doesn't count. That form is ferrimagnetic, with moments of up to 6.85 μB within atomic spheres.", "The lowest calculated mixture of competing phases rests on the fitted energy of Fe, with which that metal's compounds are usually off by 0.1 eV for each of its atoms, and seldom by over 0.3. Alloys and other metal-rich compounds of Fe are left out in r²SCAN+U, and one of them might lower the mixture.", "Fe spins are opposed in all of the Fe–Fe pairs at 3.58 Å and in all at 4.72 Å. Gd spins are opposed in all of the Gd–Gd pairs at 3.58 Å and in none at 4.67 Å.", "This is the lowest state found from 11 collinear starts. The list's distances and energies, per Gd or Fe atom, are from rougher runs with fewer k-points, on the structure relaxed from parallel spins. With the two compared states relaxed and with the full k-points, this state lies 35 meV per Gd or Fe atom below parallel spins. The list leaves out further states, from −30 up.", "The electrons with a U may settle in several states, and this is the lowest that a search found in this cell. The orbitals with a U have less symmetry than the starting structure, and the atoms were free to follow."]}}